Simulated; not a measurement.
{"material": "A free film of tetragonal (P4₂/nmc) Hf0.5Zr0.5O2 with (112) faces, 6 layers of cations thick, at its crystal's own lattice, bare", "series": ["A free film of tetragonal (P4₂/nmc) Hf0.5Zr0.5O2 with (112) faces, at its crystal's own lattice, bare. What changes is the thickness.", "A free film of a compound in the phase tetragonal (P4₂/nmc) with (112) faces, 6 layers of cations thick, at its crystal's own lattice, bare. What changes is the compound.", "A free film of Hf0.5Zr0.5O2 with faces that come from the fluorite cube's {110}, 6 layers of cations thick, at its crystal's own lattice, bare. What changes is the phase and its face."], "method": "Plane-wave PAW DFT in VASP 6.6.1, with static nuclei and a 600 eV cutoff, on a neutral periodic film of Hf6Zr6O24 with 14 Å of vacuum and a dipole correction. It was cut from the crystal's r²SCAN+rVV10 structure (indexed on a cell of 3.580, 3.580 and 5.181 Å at 90.0°, 90.0° and 90.0°), with a face of 5.062 × 7.243 Å at 90.0°. Hf and Zr fill alternate planes, which cross the film. Energies are on a 2×1 k-mesh that is shifted off Γ. Levels are on a 2×2 one with Γ, which can miss a band's edge, and so are HSE06's energies, as differences from r²SCAN+rVV10's. One-shot HSE06 is HSE06's energy and levels on r²SCAN+rVV10's orbitals, without self-consistency. There is no vibrational energy, substrate or electrode. The learned potential PET-MAD, with an electrostatic term of ours, relaxed 232 arrangements of a face on 1 cut between the layers of cations, with the inside held, and then 42 whole films. It also relaxed 24 starts made from the forms that like films take at another thickness or strain, in a smaller cell or in a like compound, or from its own with Hf and Zr exchanged. With steps from PET-MAD, r²SCAN+rVV10 relaxed 8 structures, and this is the lowest. The others ended +0.00, +0.00, +0.00, +0.00, +0.00, +0.23 and +0.80 eV from it. One that only DFT keeps may have little or no barrier against leaving its phase. No larger cell was searched, and no other phase unless this film or a like one fell into it. Every atom was free, with no symmetry. The other functionals' values are single points on that structure and on its crystal's. By our own marks, a film keeps its phase if at most a twentieth of its middle layers' bonds break, as few are new, and as vectors they lie within 0.3 Å of the crystal's on average, and keep 40% of the differences between their lengths. A bond that moves by over 1.2 Å counts as broken.", "known_errors": ["r²SCAN+rVV10's bare surface energies, as means over Wulff shapes, against 17 measured on oxides, nearly all by calorimetry on powders: 28% off on average (our mark is 25%), and 7 are too large in size; the changes between them are 79% off (mark 50%), and 37 of 49 go the right way. This missed our marks. The measurements disagree too: monoclinic ZrO2 has 3.45 J/m² by its heat of solution (Radha et al., 2009), and 1.93 by that of adsorbing water (Drazin and Castro, 2015).", "r²SCAN+rVV10's shifts of the outer atoms, against 18 from diffraction on TiO2, Al2O3, MgO and ZnO: 64% off on average (our mark is 40%), and 12 are too large in size; 16 of 18 have the right sign. This missed our marks.", "The crystals' ionisation energies in HSE06, one-shot or self-consistent, against 9 from photoemission on oxides and GaN: 7% off on average (our mark is 10%), and 3 are too large in size; the changes between them are 71% off (mark 50%), and 24 of 27 go the right way. This missed our marks.", "A search with twice the effort, from another seed, found a lower form, by over 0.02 J/m², in 0 of 40 bare films that keep their phase. The largest gain was 0.00 J/m², or 0% of their mean surface energy.", "The records give the forms so found, but a film with no such start may have missed as much.", "In PBEsol, Quantum ESPRESSO's energies for each area differ from VASP's by 1.1% on average, in 82 of our bare films.", "On average over the 306 of our bare Hf0.5Zr0.5O2 films that had both, one-shot HSE06 differs from self-consistent HSE06 by 0.2% in the energy for each area, +0.05 eV (+0.6%) in the ionisation energy and +0.13 eV (+2.4%) in the gap."], "doubts": ["Some of these results are doubtful; see the notes after them."], "thickness_at_the_crystal's_density_nm": 1.09, "r²SCAN+rVV10_phase": "Of the 64 bonds that its middle has as cut, it has broken 8, and it has made 0 new. As vectors they lie 0.58 Å from the crystal's, and have 106% of the differences between their lengths. The coordination there is 6.9. So it has left its phase, as it was cut. Of the compound's crystals that we calculated, each turned and strained to fit, the nearest to its middle is polar orthorhombic (Pca2₁), with the atoms a root-mean-square 0.11 Å off, and the next is non-polar orthorhombic (Pbcn), at 0.41 Å.", "energies": {"about": "The film's energy over that of its crystal, for the area of its two faces, so it's their mean.", "excess_energy_J_per_m2": {"r²SCAN+rVV10": 1.804, "r²SCAN": 1.558, "PBEsol": 1.444, "LDA": 1.658, "one-shot HSE06": 1.425, "HSE06": 1.427, "spread_as_percent_of_the_main_value": 21}, "the_compound's_usual_phase": "monoclinic (P2₁/c)", "the_film's_energy_over_that_phase's_crystal_meV_per_cation": {"r²SCAN+rVV10": 783.1, "r²SCAN": 708.5, "PBEsol": 657.5, "LDA": 717.1, "one-shot HSE06": 669.6, "HSE06": 669.1}, "its_own_crystal's_part_of_that_meV_per_cation": {"r²SCAN+rVV10": 94.9, "r²SCAN": 114.1, "PBEsol": 106.6, "LDA": 84.7, "one-shot HSE06": 125.9, "HSE06": 124.8}}, "r²SCAN+rVV10_stress": {"about": "The film's stress beyond its crystal's, as the mean of its two faces. It's positive where a face would shrink, and x is along the cell's first axis.", "excess_stress_N_per_m": {"xx": -2.87, "yy": -0.05, "xy": -0.02}}, "levels_eV": {"the_top's_vacuum_over_the_bottom's": {"r²SCAN+rVV10": 0.0, "r²SCAN": 0.0, "PBEsol": 0.0, "LDA": 0.0, "HSE06": 0.0}, "about_the_edges": "Against the vacuum beside each face. The film's own edges are its last filled and first empty levels, wherever in the film they lie.", "the_film's_own_edges": {"r²SCAN+rVV10": {"top": {"ionisation_energy": 5.87, "electron_affinity": 1.83}, "bottom": {"ionisation_energy": 5.88, "electron_affinity": 1.83}, "gap": 4.05}, "one-shot HSE06": {"top": {"ionisation_energy": 6.62, "electron_affinity": 1.38}, "bottom": {"ionisation_energy": 6.63, "electron_affinity": 1.38}, "gap": 5.24}, "HSE06": {"top": {"ionisation_energy": 6.55, "electron_affinity": 1.42}, "bottom": {"ionisation_energy": 6.56, "electron_affinity": 1.43}, "gap": 5.13}}}, "r²SCAN+rVV10_structure": {"about": "Coordinations are Hoppe's effective ones, with their weighted bond lengths. An anion's charge is Bader's, with its hydrogens'. A face's anions are those down to 1.2 Å under its outer layer of cations.", "space_group_within_0.05_A": "P2_1", "its_cut_leaves_two_like_faces": true, "the_crystal": {"coordination": 6.7, "bond_A": 2.15, "bader_charge_e": 2.68, "anions": ["8 O on 4 cations at 2.22 Å, -1.34 e"]}, "layers_of_cations_from_the_top": {"coordination": [5.3, 6.6, 6.9, 6.9, 6.6, 5.3], "bond_A": [2.067, 2.13, 2.134, 2.134, 2.13, 2.067], "bader_charge_e": [2.59, 2.65, 2.67, 2.67, 2.65, 2.59]}, "spacings_between_them_A": [1.287, 2.255, 1.43, 2.255, 1.286], "their_changes_from_the_crystal's_percent": [-28.9, 24.5, -21.0, 24.5, -29.0], "each_face's_anions_and_any_foreign_ones_inside": {"top": ["1 O on 2 cations at 2.00 Å, -1.26 e", "4 O on 3 cations at 2.10 Å, -1.31 e"], "bottom": ["1 O on 2 cations at 2.00 Å, -1.25 e", "4 O on 3 cations at 2.10 Å, -1.31 e"]}, "cell_A": [[5.062, 0.0, 0.0], [0.0, 7.243, 0.0], [0.0, 0.0, 23.4]], "fractional_positions": {"O": "0.7591 0.5736 0.7012; 0.3192 0.1784 0.7004; 0.2419 0.5614 0.6944; 0.8310 0.0613 0.6789; 0.3536 0.8478 0.6457; 0.7447 0.3489 0.6113; 0.8508 0.7414 0.6072; 0.2410 0.3435 0.6071; 0.7481 0.0508 0.5475; 0.3559 0.6614 0.5473; 0.2467 0.0385 0.5443; 0.8601 0.5430 0.5096; 0.3598 0.3298 0.4902; 0.7466 0.8342 0.4556; 0.8558 0.2114 0.4526; 0.2480 0.8221 0.4524; 0.7410 0.5294 0.3928; 0.3508 0.1314 0.3927; 0.2446 0.5239 0.3887; 0.8538 0.0249 0.3542; 0.3302 0.8114 0.3209; 0.7416 0.3114 0.3055; 0.8187 0.6946 0.2994; 0.2586 0.2991 0.2988", "Zr": "0.9946 0.7954 0.6833; 0.4905 0.1045 0.6265; 0.9919 0.2883 0.5338; 0.4918 0.5846 0.4661; 0.9904 0.7681 0.3734; 0.4944 0.0773 0.3166", "Hf": "0.0095 0.3355 0.6803; 0.4982 0.5807 0.6272; 0.9997 0.8122 0.5272; 0.4998 0.0607 0.4727; 0.9980 0.2921 0.3727; 0.5094 0.5374 0.3196"}}, "notes_on_the_results": {"doubts": ["This film has left the phase that it was cut from, so its values are those of what it became, and its energy for each area isn't that phase's surface energy. "]}, "run_times": ["a crystal's r²SCAN+rVV10 relaxation in VASP, with steps from PET-MAD, 5 runs (12 to 24 atoms): 246 to 776 s each on 16 vCPUs (AMD EPYC, Intel Xeon).", "a search of the faces with the learned potential PET-MAD, 2 runs (36 atoms): 243 to 387 s each on 16 vCPUs (AMD EPYC).", "a film's r²SCAN+rVV10 relaxation in VASP, with steps from PET-MAD, 8 runs (36 atoms): 409 to 2,178 s each on 16 vCPUs (AMD EPYC, Intel Xeon).", "relaxations with the learned potential PET-MAD, 2 runs (36 atoms): 83 to 99 s each on 8 vCPUs (AMD EPYC, Intel Xeon).", "a film's single points in VASP, in r²SCAN+rVV10, r²SCAN, PBEsol and the LDA, with Bader's charges by critic2 (36 atoms): 428 s on 16 vCPUs (Intel Xeon).", "a film's one-shot HSE06 single point in VASP, after one in r²SCAN+rVV10 (36 atoms): 360 s on 16 vCPUs (Intel Xeon).", "a film's HSE06 single point in VASP, after one in r²SCAN+rVV10 (36 atoms): 2,763 s on 32 vCPUs (AMD EPYC).", "a crystal's single points in VASP, in r²SCAN+rVV10, r²SCAN, PBEsol and the LDA, with Bader's charges by critic2 (12 atoms): 160 s on 8 vCPUs (Intel Xeon).", "a crystal's one-shot HSE06 single point in VASP, after one in r²SCAN+rVV10, 3 runs (12 atoms): 203 to 254 s each on 8 vCPUs (AMD EPYC).", "a crystal's HSE06 single point in VASP, after one in r²SCAN+rVV10, 3 runs (12 atoms): 899 to 1,123 s each on 32 vCPUs (AMD EPYC).", "a crystal's single points in VASP, in r²SCAN+rVV10, r²SCAN, PBEsol and the LDA, with Bader's charges by critic2, 2 runs (12 atoms): 192 to 322 s each on 16 vCPUs (AMD EPYC)."]}